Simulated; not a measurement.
{"formula": "GaRhO3", "space_group": "R-3", "property": "orbital make-up of the electronic states", "method": {"name": "r²SCAN, with Löwdin's projections of the states", "program": "our DFT code", "known_error": "In our tests on 61 crystals, our DFT code and VASP agreed within 0.05 eV on a centre and 1 point on a share nine times in ten, but another choice of orbitals often changes a share by 10 to 60% of itself, and typically moves a centre by 0.1 eV, or by 0.3 for an early metal's d and 0.7 for a metal's p."}, "notes": ["Our DFT code projects the states on free atoms' orbitals, made orthogonal by Löwdin's method, and our own script averages over energy, so counts and shares are approximate.", "A shell's centre is the mean energy of the middle 80% of its filled states, over all its element's atoms, and its marks are the means around their 10% and 90% points. Its count includes its share of the bonds, so a formally empty shell has one too.", "What a shell has below the lowest energy that is counted, as in the 2s bands of N, O and F, is left out, so its count can be short.", "Energies are from the valence-band top, and states are counted down to −12 eV, or −17 for Ga 4s. A shell may have gaps between its marks, so its centre is a mean and needn't be a level. Weight in a distant band can pull a mark far out, and the centre too.", "The shares of the highest filled and the lowest empty state are means over any states that are degenerate with them. Those within 0.3 eV can differ, since a flatter band nearby can outweigh that state.", "The rest of the states lies in shells that aren't named, such as most elements' outer s, or in no orbital, as between the atoms. Most metals' empty p shells aren't projected on, so their neighbours' counts and shares take in part of that weight.", "The remaining notes are on the crystal's structure and ground state.", "In our tests on compounds of Rh, Ir, Pd, Pt or Au with oxygen or a halogen, the gap in r²SCAN was typically 30 to 50% narrower than HSE06's, which may itself be too wide."], "values": {"filled_shells": {"Ga 4s": {"electrons_per_atom": 0.5, "centre_eV": -7.05, "lower_mark_eV": -8.2, "upper_mark_eV": -1.8}, "Ga 4p": {"electrons_per_atom": 0.7, "centre_eV": -5.45, "lower_mark_eV": -7.1, "upper_mark_eV": -1.9}, "Rh 4d": {"electrons_per_atom": 7.3, "centre_eV": -2.15, "lower_mark_eV": -6.3, "upper_mark_eV": -0.1}, "O 2p": {"electrons_per_atom": 4.9, "centre_eV": -4.43, "lower_mark_eV": -7.2, "upper_mark_eV": -1.8}}, "shares_within_0.3_eV_of_the_valence_band_top_percent": {"Rh 4d": 75, "O 2p": 22, "Ga 4p": 1, "Ga 4s": 1, "the rest": 1}, "shares_within_0.3_eV_of_the_conduction_band_bottom_percent": {"Rh 4d": 57, "O 2p": 22, "Ga 4s": 6, "Ga 4p": 2, "the rest": 12}, "shares_of_the_highest_filled_state_percent": {"Rh 4d": 74, "O 2p": 24, "Ga 4p": 1, "Ga 4s": 1, "the rest": 1}, "shares_of_the_lowest_empty_state_percent": {"Rh 4d": 58, "O 2p": 19, "Ga 4s": 7, "Ga 4p": 3, "the rest": 14}}, "structure": {"cell": {"a": 5.081, "c": 13.67}, "sites": [["Ga", "6c", 0, 0, 0.1418], ["Rh", "6c", 0, 0, 0.345], ["O", "18f", 0.0027, 0.3031, 0.7531]], "relaxed_in": "r²SCAN", "starting_structure": "a calculated one from the Alexandria database"}, "ground_state": {"method": "r²SCAN", "program": "our DFT code", "energy_above_hull_meV_per_atom": 70, "magnetic_order": "none"}, "notes_on_the_results": {"notes": ["The remaining notes are on the crystal's structure and ground state.", "The crystal lies 70 meV per atom above another structure of this formula, one from our own calculations in space group P6_3/mmc."]}, "run_times": {"this_property": ["Our DFT code, r²SCAN single point with density of states (10 atoms, 6×6×6 k-mesh, 13×13×13 k-mesh for the density of states): 12 s on 16 vCPUs (AMD EPYC)."]}}